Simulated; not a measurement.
{"formula": "Co6Ge2B", "space_group": "Amm2", "property": "relaxed structure and formation energy", "method": {"name": "r²SCAN", "program": "dft", "known_error": "On magnetic metals in our tests, it missed measured formation enthalpies by 0.08 eV per atom and volumes by 2% on average. Its competing phases and elements may have used one too. Put on one zero, their energies agreed within 0.13 meV per atom in nine of ten, but about one magnetic run in fifty ended in another state."}, "notes": ["A learned potential took the relaxation's first steps, and DFT finished it. No distortion of lower symmetry was looked for, except any that an order of spins or orbitals brings, so the crystal may be unstable against one.", "The hull is built from a list of measured and predicted phases of these elements, in the same method. Most of those were relaxed by a learned potential and then loosely by DFT, which in a few left the potential's cell as it was.", "In our tests the cohesive energies of 22 transition metals missed by 0.4 eV per atom on average, and a compound carries its elements' errors in proportion.", "The states at the Fermi level are averaged over about 0.1 eV.", "A label such as Co1 counts that element's sites, in the structure's order.", "r²SCAN puts the magnetic metals Cr, Fe and Co too low in energy beside many of their compounds, so one that has been made can seem unstable, most of all where that element is among its competing phases. In our tests, the formation energies of CoSb, Co₂P, Zr₂Co, HfCo₂, FeGe, FeSi and Cr₃Si lay about 0.1 to 0.2 eV per atom above measured ones, but those of Pt's alloys with Cr or Fe (CrPt₃, FePt, FePt₃ and Fe₃Pt) lay about as far below.", "r²SCAN can give a metal moments that are too large, or that the real one lacks, and can choose the wrong order."], "structure": {"cell": {"a": 2.784, "b": 11.089, "c": 6.23}, "sites": [["Co", "2a", 0, 0, 0], ["Co", "2b", 0.5, 0, 0.3575], ["Co", "4d", 0, 0.1171, 0.6361], ["Co", "4e", 0.5, 0.1836, 0.9554], ["Ge", "4d", 0, 0.1739, 0.2664], ["B", "2b", 0.5, 0, 0.7532]], "relaxed_in": "r²SCAN", "before_relaxation": {"source": "a calculated one from the Open Quantum Materials Database", "space_group": "P-62m", "cell": {"a": 6.394, "c": 2.751}, "sites": [["Co", "3f", 0.2371, 0, 0], ["Co", "3g", 0.6173, 0, 0.5], ["Ge", "2c", "1/3", "2/3", 0], ["B", "1b", 0, 0, 0.5]]}}, "values": {"formation_energy_eV_per_atom": -0.026, "energy_above_hull_meV_per_atom": 84, "cohesive_energy_eV_per_atom": 4.73, "band_gap_eV": 0.0, "states_at_fermi_level_per_eV_per_atom": 0.58, "unenhanced_sommerfeld_coefficient_mJ_per_K2_per_mol_of_atoms": 1.37, "density_g_per_cm3": 8.8, "volume_Å3_per_atom": 10.69, "magnetic_order": "antiferromagnetic", "kind_of_order_is_decided_in_this_method": true, "net_moment_μB_per_formula_unit": 0.0, "dimensions_of_bonding": 3, "is_polar": true, "nearest_neighbours_Å": {"Co–B": 2.04, "Co–Ge": 2.39}, "neighbours": {"Co1": "2 B at 2.07 Å (84° apart), 10 Co at 2.48 to 2.78 Å and 2 Ge at 2.54 Å", "Co2": "4 Ge at 2.45 Å, 1 B at 2.47 Å and 8 Co (4 at 2.58, 2 at 2.63 and 2 at 2.78 Å)", "Co3": "2 B at 2.04 Å (86° apart), 2 Ge at 2.39 and 2.46 Å and 10 Co at 2.54 to 2.84 Å", "Co4": "4 Ge (2 at 2.39 and 2 at 2.41 Å), 1 B at 2.39 Å and 8 Co at 2.48 to 2.84 Å", "Ge": "9 Co at 2.39 to 2.54 Å and 2 Ge at 2.78 Å", "B": "9 Co (6 at 2.04 to 2.07 and 3 at 2.39 to 2.47 Å)"}, "lowest_mixture_of_other_formulas": [{"formula": "CoGe", "space_group": "Pnma", "share_of_atoms": 0.444, "formation_energy_eV_per_atom": -0.104, "structure_is_by_analogy": true}, {"formula": "Co", "share_of_atoms": 0.333}, {"formula": "CoB", "space_group": "Pnma", "share_of_atoms": 0.222, "formation_energy_eV_per_atom": -0.287, "structure_is_from": "the Materials Project"}], "energy_above_that_mixture_meV_per_atom": 84}, "notes_on_the_results": {"notes": ["The crystal's relaxation began in space group P-62m with 9 atoms in the primitive cell, and didn't keep that symmetry.", "The formation energy is relative to ferromagnetic fcc Co (lower in r²SCAN than its usual form), diamond Ge and α-rhombohedral B.", "No other structure of this formula was found to lie lower."]}, "run_times": {"relaxation_and_ground_state": ["The learned potential PET-OMat, first guess at the structure, which DFT may not use (9 atoms): 6 s on 4 vCPUs (Intel Xeon).", "r²SCAN single point, 6 runs (9 atoms): from 15 s (128 k-points, spin-polarised) to 61 s (1,152 k-points, spin-polarised) on 4 vCPUs (AMD EPYC), summing to 3.4 min.", "r²SCAN single point, 15 runs (spin-polarised): from 16 s (9 atoms, 686 k-points, light settings) to 2.1 min (18 atoms, 512 k-points, light settings) on 16 vCPUs, summing to 8.5 min.", "r²SCAN relaxation, 5 runs (spin-polarised): from 17 s (9 atoms, 504 k-points, 6 steps) to 47 s (18 atoms, 210 k-points, 7 steps) on 16 vCPUs (AMD EPYC), summing to 2.7 min.", "r²SCAN single point (9 atoms, 686 k-points, spin-polarised, light settings): 5.0 min on 4 vCPUs (AMD EPYC).", "r²SCAN single point with band energies (18 atoms, 576 k-points, bands at 225 k-points, spin-polarised): 1.9 min on 16 vCPUs (AMD EPYC).", "Together these used 4.0 vCPU-hours."]}}